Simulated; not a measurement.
{"formula": "InGaTe3", "space_group": "P2_1/c", "property": "electric field gradients and quadrupole couplings", "method": {"name": "r²SCAN+rVV10", "program": "dft", "known_error": "In our tests on 74 crystals, 83 quadrupole couplings of various elements lay typically 10% from the measured ones, and within 25% four times in five, though small ones can be far off."}, "notes": ["The gradients are for atoms at rest. Vzz is the tensor's principal value of largest size. A coupling is the size of eQVzz/h, for the isotope's tabulated quadrupole moment Q (Stone, IAEA, INDC(NDS)-0833, 2021). A site's number counts its element's sites in the structure's order.", "Spin–orbit coupling is left out, which can move the gradients at and beside In and Te. In our tests it moved some heavy elements' by next to nothing, and Bi's in Bi₂Se₃ by over half.", "The remaining notes are on the crystal's structure and ground state.", "Without spin–orbit coupling, a narrow gap in r²SCAN+rVV10 of a compound of Sb, Te, Hg or Tl can be too wide as well as too narrow.", "With spin–orbit coupling a gap in r²SCAN+rVV10 is usually too narrow, so it needn't be nearer the real one than the gap without."], "caution": "Some of these results are doubtful; see the notes after them.", "values": {"sites": {"In": {"Vzz_1e21_V_per_m2": 4.92, "asymmetry": 0.99, "isotope": "115In", "quadrupole_coupling_size_MHz": 91.8, "highest_NQR_line_MHz": 14.0}, "Ga": {"Vzz_1e21_V_per_m2": 2.64, "asymmetry": 0.5, "Vzz_axis": "at 85° to its shortest bond (to Te)", "isotope": "69Ga", "quadrupole_coupling_size_MHz": 10.9, "highest_NQR_line_MHz": 5.67}, "Te1": {"Vzz_1e21_V_per_m2": -25.6, "asymmetry": 0.84}, "Te2": {"Vzz_1e21_V_per_m2": -31.1, "asymmetry": 0.62}, "Te3": {"Vzz_1e21_V_per_m2": -17.4, "asymmetry": 0.23}}}, "structure": {"cell": {"a": 7.442, "b": 8.092, "c": 13.359, "beta": 123.35}, "sites": [["In", "4e", 0.076, 0.246, 0.499], ["Ga", "4e", 0.2839, 0.536, 0.8562], ["Te", "4e", 0.0988, 0.0455, 0.6795], ["Te", "4e", 0.2782, 0.551, 0.6602], ["Te", "4e", 0.4425, 0.2477, 0.4792]], "relaxed_in": "r²SCAN+rVV10", "starting_structure": "a calculated one from the Alexandria database"}, "ground_state": {"method": "r²SCAN+rVV10", "program": "dft", "energy_above_hull_meV_per_atom": 37, "magnetic_order": "none"}, "notes_on_the_results": {"notes": ["By Löwdin's projections, Ga's p orbital along the axis of Vzz holds 0.61 electrons, and the two across it 0.64 each on average. These counts move charge from anions to cations, so they compare only between sites with like neighbours, and to about 0.03 electron. In our tests an imbalance of under 0.2 electron followed the gradient poorly.", "Where the asymmetry is near 1, Vzz's sign and axis say little.", "The remaining notes are on the crystal's structure and ground state.", "The ground state's band edges weren't searched for again with spin–orbit coupling, so its gap with that may be too wide."]}, "run_times": {"this_property": ["r²SCAN+rVV10 single point with electric field gradients (20 atoms, 60 k-points): 17 s on 16 vCPUs (AMD EPYC).", "r²SCAN+rVV10 single point (20 atoms, 60 k-points): 26 s on 16 vCPUs (AMD EPYC).", "Together these used 11 vCPU-minutes."]}}